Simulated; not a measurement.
{"formula": "C19H14Cl2O3", "space_group": "P2_1", "property": "relaxed structure and formation energy", "method": {"name": "r²SCAN+rVV10", "program": "dft", "known_error": "On molecular and organic crystals with hydrogen in our tests, none with a Hubbard U, it put 14 formation energies 0.1 eV per atom below their measured enthalpies, and made volumes 5% too small, on average. Its competing phases and elements may have used any of our builds. Put on one zero, their energies agreed within 0.13 meV per atom in nine of ten, but about one magnetic run in fifty ended in another state."}, "notes": ["The hull is built from a list of measured and predicted phases of these elements, in the same method. Most of those were relaxed by a learned potential and then loosely by DFT, which in a few left the potential's cell as it was.", "The formation energy leaves out zero-point energy, which matters with so much hydrogen.", "The cohesive energy is relative to free atoms, and not to free molecules.", "An organic compound can lie far above the hull and still keep, since its bonds change only over high barriers.", "The groups are judged by their atoms' distances, and leave out bonds to metals.", "A label such as C1 counts that element's sites, in the structure's order.", "The formation energy is relative to graphite, H₂ molecules, O₂ molecules and Cl₂ molecules.", "Our list of phases has no other structure of this formula, so none was compared.", "In a crystal of molecules, the gap in r²SCAN+rVV10 was typically 35 to 45% narrower than by G₀W₀ in our tests."], "values": {"formation_energy_eV_per_atom": -0.157, "energy_above_hull_meV_per_atom": 235, "cohesive_energy_eV_per_atom": 5.17, "band_gap_eV": 3.45, "gap_is_direct": false, "least_direct_gap_eV": 3.5, "density_g_per_cm3": 1.51, "volume_Å3_per_atom": 10.48, "magnetic_order": "none", "covalent_groups_of_non_metals_per_formula_unit": {"C19H14Cl2O3": 1}, "dimensions_of_bonding": 0, "is_polar": true, "nearest_neighbours_Å": {"C–H": 1.08, "C–O": 1.21, "C–C": 1.33, "C–Cl": 1.73}, "neighbours": {"C1, C3, C4, C5, C6, C9, C11, C12, C16 and C18": "1 H at 1.08 Å and 2 C at 1.33 to 1.49 Å (C–C–C 108 to 121°)", "C2": "2 O at 1.21 and 1.36 Å and 1 C at 1.47 Å", "C7": "1 H at 1.10 Å, 1 O at 1.44 Å and 2 C at 1.49 and 1.54 Å", "C8 and C14": "2 C at 1.39 Å (120° apart) and 1 Cl at 1.73 Å", "C10 and C19": "3 C at 1.39 to 1.51 Å", "C13": "1 O at 1.22 Å and 2 C at 1.48 and 1.52 Å", "C15": "1 H at 1.09 Å and 3 C (1 at 1.51, 1 at 1.53 and 1 at 1.54 Å)", "C17": "2 H at 1.09 and 1.10 Å (107° apart) and 2 C at 1.52 and 1.53 Å (C–C–C 112°)", "H1, H2, H3, H4, H5, H6, H7, H8, H9, H10, H11, H12, H13 and H14": "1 C at 1.08 to 1.10 Å", "O1": "2 C at 1.36 and 1.44 Å (110° apart)", "O2 and O3": "1 C at 1.21 to 1.22 Å", "Cl1 and Cl2": "1 C at 1.73 Å"}, "lowest_mixture_of_other_formulas": [{"formula": "C", "share_of_atoms": 0.461}, {"formula": "CH4", "space_group": "I-43m", "share_of_atoms": 0.197, "formation_energy_eV_per_atom": -0.258, "structure_is_from": "the Materials Project"}, {"formula": "(H3O)Cl", "space_group": "R3m", "share_of_atoms": 0.197, "formation_energy_eV_per_atom": -0.969, "structure_is_from": "the Materials Project"}, {"formula": "(H3O)Cl·2H2O", "space_group": "Cc", "share_of_atoms": 0.145, "formation_energy_eV_per_atom": -1.036, "structure_is_from": "the Materials Project"}], "energy_above_that_mixture_meV_per_atom": 235}, "structure": {"cell": {"a": 8.017, "b": 5.527, "c": 17.986, "beta": 92.46}, "sites": [["C", "2a", 0.0054, -0.004, 0.1736], ["C", "2a", 0.0358, 0.9421, 0.2529], ["C", "2a", 0.1397, 0.6127, 0.8348], ["C", "2a", 0.1387, 0.1573, 0.4472], ["C", "2a", 0.1812, 0.3592, 0.4055], ["C", "2a", 0.1957, 0.1385, 0.5208], ["C", "2a", 0.2157, 0.6382, 0.7613], ["C", "2a", 0.2667, 0.3749, 0.0941], ["C", "2a", 0.2809, 0.5404, 0.4376], ["C", "2a", 0.2946, 0.3213, 0.5538], ["C", "2a", 0.2936, 0.4592, 0.1664], ["C", "2a", 0.3373, 0.5227, 0.5115], ["C", "2a", 0.3492, 0.2916, 0.633], ["C", "2a", 0.353, 0.1718, 0.0708], ["C", "2a", 0.3853, 0.5081, 0.756], ["C", "2a", 0.4047, 0.3416, 0.2152], ["C", "2a", 0.4338, 0.5, 0.6746], ["C", "2a", 0.4621, 0.052, 0.1203], ["C", "2a", 0.4891, 0.1351, 0.1929], ["H", "2a", 0.0903, 0.945, 0.1314], ["H", "2a", 0.0611, 0.0163, 0.4222], ["H", "2a", 0.1349, 0.3777, 0.3483], ["H", "2a", 0.1629, -0.0162, 0.5541], ["H", "2a", 0.1984, 0.6778, 0.8863], ["H", "2a", 0.2309, 0.8273, 0.7444], ["H", "2a", 0.2272, 0.6162, 0.1854], ["H", "2a", 0.3107, 0.6981, 0.405], ["H", "2a", 0.3701, 0.3219, 0.7753], ["H", "2a", 0.4076, 0.6731, 0.6476], ["H", "2a", 0.4148, 0.6658, 0.5355], ["H", "2a", 0.425, 0.4129, 0.271], ["H", "2a", 0.4312, 0.9684, 0.3271], ["H", "2a", 0.4734, 0.3929, 0.8988], ["O", "2a", 0.0955, 0.5299, 0.7096], ["O", "2a", 0.1517, 0.84, 0.2847], ["O", "2a", 0.3299, 0.0981, 0.6646], ["Cl", "2a", 0.121, 0.5184, 0.0361], ["Cl", "2a", 0.327, 0.0651, 0.9807]], "relaxed_in": "r²SCAN+rVV10", "before_relaxation": {"source": "a measured one from the Crystallography Open Database", "space_group": "P2_1", "cell": {"a": 8.111, "b": 5.657, "c": 18.07, "beta": 92.89}, "sites": [["C", "2a", 0.0027, 0, 0.1728], ["C", "2a", 0.0336, 0.9415, 0.2515], ["C", "2a", 0.1382, 0.6172, 0.835], ["C", "2a", 0.1406, 0.1653, 0.4481], ["C", "2a", 0.1837, 0.3612, 0.4071], ["C", "2a", 0.1962, 0.1479, 0.5218], ["C", "2a", 0.2148, 0.6378, 0.7616], ["C", "2a", 0.2719, 0.3755, 0.0945], ["C", "2a", 0.2811, 0.5378, 0.4393], ["C", "2a", 0.2936, 0.3251, 0.555], ["C", "2a", 0.3019, 0.4589, 0.166], ["C", "2a", 0.3372, 0.5195, 0.5131], ["C", "2a", 0.3471, 0.2963, 0.6345], ["C", "2a", 0.3539, 0.1767, 0.0712], ["C", "2a", 0.3814, 0.5119, 0.7573], ["C", "2a", 0.4125, 0.3416, 0.2138], ["C", "2a", 0.4314, 0.5009, 0.6765], ["C", "2a", 0.4626, 0.0575, 0.1197], ["C", "2a", 0.4933, 0.1376, 0.1918], ["H", "2a", 0.0724, 0.9602, 0.134], ["H", "2a", 0.0737, 0.0442, 0.4259], ["H", "2a", 0.1461, 0.3742, 0.3566], ["H", "2a", 0.1675, 0.0135, 0.5499], ["H", "2a", 0.184, 0.679, 0.8804], ["H", "2a", 0.2272, 0.8083, 0.7485], ["H", "2a", 0.2466, 0.5962, 0.1821], ["H", "2a", 0.3097, 0.6718, 0.4109], ["H", "2a", 0.369, 0.3465, 0.7757], ["H", "2a", 0.4012, 0.6515, 0.6514], ["H", "2a", 0.4054, 0.6398, 0.5349], ["H", "2a", 0.4338, 0.4011, 0.2625], ["H", "2a", 0.4474, 0.982, 0.3244], ["H", "2a", 0.4833, 0.4193, 0.8965], ["O", "2a", 0.0948, 0.5275, 0.7105], ["O", "2a", 0.148, 0.8387, 0.2824], ["O", "2a", 0.3279, 0.1078, 0.6658], ["Cl", "2a", 0.1275, 0.5201, 0.0367], ["Cl", "2a", 0.3227, 0.0719, 0.9811]]}}, "measured": ["Measured at 120 K: a = 8.111 Å, b = 5.657 Å, c = 18.070 Å and β = 92.89° (Zhang et al., Organic & biomolecular chemistry, 2011; COD 7151952). The relaxed volume is 3.9% smaller. In the measured cell, the relaxed fractional coordinates put every atom but H within 0.08 Å of its measured place, and every H within 0.22 Å. A measured place of H is often rough, above all where it was found with X-rays, which hardly see H and put it too near the atom that it is bonded to."], "notes_on_the_results": {"notes": ["DFT reaches this structure both by itself and after a learned potential has taken the relaxation's first steps. No distortion of lower symmetry was looked for, except any that an order of spins or orbitals brings, so the crystal may be unstable against one.", "The strongest bonds, judged by their lengths, form separate C₁₉H₁₄O₃Cl₂ groups, and the shortest contact between those is H–O at 2.24 Å. Between atoms other than H it is C–O at 3.23 Å.", "No moments survive from a start with parallel spins.", "The band gap is indirect, from Γ to the zone-boundary point k = (0.5, 0.5, −0.5). The least direct gap lies at a point near k = (0.5, 0.43, 0). Here k is in the reciprocal axes of the conventional cell."]}, "run_times": {"relaxation_and_ground_state": ["The learned potential PET-MAD, first guess at the structure, which DFT may not use (76 atoms): 61 s on 4 vCPUs (AMD EPYC).", "r²SCAN+rVV10 single point, 2 runs (76 atoms, 12 k-points, spin-polarised): 30 to 33 s each on 16 vCPUs (Intel Xeon).", "r²SCAN+rVV10 relaxation, 3 runs (76 atoms): from 18 s (8 k-points, 10 steps) to 61 s (60 k-points, 2 steps) on 16 vCPUs, summing to 2.0 min.", "r²SCAN+rVV10 single point with band energies, 3 runs (76 atoms, 12 k-points): from 31 s (bands at 17 k-points) to 91 s (bands at 61 k-points) on 16 vCPUs (Intel Xeon), summing to 3.1 min.", "Together these used 1.7 vCPU-hours."]}}